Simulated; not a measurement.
{"formula": "La5InAl2", "space_group": "I4/mcm", "property": "electric field gradients and quadrupole couplings", "method": {"name": "r²SCAN", "program": "dft", "known_error": "These runs use the DFT code's usual PAW data, as the ground state did."}, "notes": ["The gradients are for atoms at rest. Vzz is the tensor's principal value of largest size. A coupling is the size of eQVzz/h, for the isotope's tabulated quadrupole moment Q (Stone, IAEA, INDC(NDS)-0833, 2021). A site's number counts its element's sites in the structure's order.", "Spin–orbit coupling is left out, which can move the gradients at and beside In. In our tests it moved some heavy elements' by next to nothing, and Bi's in Bi₂Se₃ by over half.", "The gradients are those of the magnetic state, whose order, uneven filling of the orbitals or slight distortion can give a site a gradient or an asymmetry that the structure's symmetry forbids. Where it makes a site's atoms differ, the largest is given. An NQR line leaves out the hyperfine field of that order, which would split it.", "The remaining notes are on the crystal's structure and ground state.", "r²SCAN can give a metal moments that are too large, or that the real one lacks, and can choose the wrong order."], "caution": "Some of these results are doubtful; see the notes after them.", "structure": {"cell": {"a": 8.492, "c": 14.263}, "sites": [["La", "4c", 0, 0, 0], ["La", "16l", 0.1738, 0.6738, 0.149], ["In", "4a", 0, 0, 0.25], ["Al", "8h", 0.3858, 0.8858, 0]], "relaxed_in": "r²SCAN", "starting_structure": "a calculated one from the Alexandria database"}, "values": {"sites": {"La1": {"Vzz_1e21_V_per_m2": 4.03, "asymmetry": 0.0, "isotope": "139La", "quadrupole_coupling_size_MHz": 20.1, "highest_NQR_line_MHz": 4.31}, "La2": {"Vzz_1e21_V_per_m2": 10.4, "asymmetry": 0.25, "isotope": "139La", "quadrupole_coupling_size_MHz": 51.7, "highest_NQR_line_MHz": 11.0}, "In": {"Vzz_1e21_V_per_m2": -0.32, "asymmetry": 0.0, "isotope": "115In", "quadrupole_coupling_size_MHz": 6.02, "highest_NQR_line_MHz": 1.0}, "Al": {"Vzz_1e21_V_per_m2": 0.37, "asymmetry": 0.19, "Vzz_axis": "at right angles to c (towards a neighbouring Al)", "isotope": "27Al", "quadrupole_coupling_size_MHz": 1.3, "highest_NQR_line_MHz": 0.386}}}, "ground_state": {"method": "r²SCAN", "program": "dft", "energy_above_hull_meV_per_atom": 25, "magnetic_order": "ferromagnetic"}, "notes_on_the_results": {"notes": ["By Löwdin's projections in the DFT code, Al's p orbital along the axis of Vzz holds 0.74 electrons, and the two across it 0.82 each on average. These counts move charge from anions to cations, so they compare only between sites with like neighbours, and to about 0.03 electron. In our tests an imbalance of under 0.2 electron followed the gradient poorly.", "At La1, La2 and In, a coarser mesh of k-points may change the gradient by up to a quarter, or by 0.04 × 10²¹ V/m² where it is small."]}, "run_times": {"this_property": ["r²SCAN single point with electric field gradients (16 atoms, 432 k-points, spin-polarised): 5.5 min on 16 vCPUs (Intel Xeon).", "r²SCAN single point with electric field gradients on a coarser k-mesh as a check (16 atoms, 200 k-points, spin-polarised): 4.8 min on 4 vCPUs (Intel Xeon).", "r²SCAN single point, 2 runs (16 atoms, 200 k-points, spin-polarised): 68 to 95 s each on 16 vCPUs (AMD EPYC).", "Together these used 2.5 vCPU-hours."]}}